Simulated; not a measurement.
{"material": "amorphous Si₄₉H₄₀N₁₁ at 1.806 g/cm³", "nominal_atomic_percent": {"H": 40.0, "N": 11.0, "Si": 49.0}, "how_its_cells_were_made": "Learned potentials (NEPs) cooled 6 melts of about 138 atoms (starting temperature 2500 to 3000 K) at 5.5 to 360 K/ps, at the stated density. Of several coolings of each, the amorphous one of lowest energy was annealed by the learned potential PET-MAD. The amorphous ones were 4 from NEP89 and 2 from the NEP fitted to PBEsol. VASP, in r²SCAN+rVV10 without spin, then relaxed each glass's atoms at 0 K. Springs hindered gas molecules from forming while it was hot. The density is an input. So fast a quench leaves far more dangling bonds than a real film has, and the composition may really crystallise or unmix.", "cell": "Number 6 of 6. One cell's values scatter about the glass's.", "atoms_in_the_cell": {"H": 55, "N": 15, "Si": 68}, "structure": {"method": "A learned potential's quench, last relaxed in r²SCAN+rVV10 by our DFT code.", "cubic_cell_side_angstrom": 12.599, "positions_angstrom": {"H": [[9.69, 10.41, 6.12], [8.14, 4.14, 7.36], [0.41, 4.66, 8.37], [0.6, 9.77, 12.31], [3.35, 2.18, 7.1], [9.49, 1.75, 1.48], [7.39, 0.43, 6.66], [0.05, 3.44, 0.22], [0.75, 11.96, 11.36], [10.11, 9.02, 11.43], [12.27, 8.2, 10.97], [6.7, 6.9, 9.05], [2.72, 8.54, 8.21], [0.05, 6.21, 0.24], [2.36, 3.85, 0.83], [10.68, 4.74, 9.94], [11.53, 8.16, 9.52], [9.91, 6.99, 0.08], [11.9, 1.24, 11.07], [5.06, 8.31, 8.56], [6.07, 0.05, 10.91], [2.09, 5.01, 7.91], [4.51, 12.09, 7.7], [11.48, 11.37, 7.55], [7.42, 5.29, 10.68], [11.38, 3.04, 8.42], [11.55, 6.15, 10.46], [1.42, 5.69, 6.59], [9.04, 5.98, 8.63], [6.8, 9.0, 9.73], [2.39, 6.48, 0.56], [4.12, 5.15, 12.04], [3.35, 10.01, 11.08], [10.0, 11.97, 10.24], [10.82, 0.78, 8.49], [10.24, 2.25, 11.24], [10.87, 5.0, 11.57], [9.73, 7.93, 7.47], [0.45, 7.6, 9.67], [11.43, 8.3, 6.12], [1.95, 5.25, 10.98], [3.4, 6.93, 10.63], [1.35, 2.48, 9.09], [7.5, 11.2, 10.42], [6.36, 11.99, 8.55], [11.0, 4.94, 1.05], [0.58, 8.17, 7.71], [9.25, 11.56, 7.98], [6.19, 4.43, 0.25], [9.48, 2.23, 7.15], [3.17, 12.6, 10.56], [1.82, 0.16, 8.42], [12.21, 4.6, 10.63], [9.42, 12.42, 0.02], [8.65, 3.67, 9.44]], "N": [[8.25, 1.06, 9.09], [11.3, 5.1, 10.65], [3.97, 6.53, 6.96], [1.75, 1.75, 11.86], [5.76, 1.96, 8.01], [9.25, 2.21, 11.48], [4.48, 1.47, 12.36], [2.87, 4.55, 8.37], [12.15, 7.64, 10.14], [6.54, 2.56, 10.63], [5.5, 4.6, 8.93], [4.89, 4.05, 6.33], [3.78, 2.55, 10.0], [1.62, 4.29, 10.88], [7.19, 1.2, 0.42]], "Si": [[8.2, 2.44, 10.13], [3.0, 1.21, 3.31], [4.56, 9.68, 5.8], [8.35, 4.54, 2.73], [0.93, 6.33, 3.34], [8.22, 6.78, 3.49], [4.56, 11.15, 1.29], [10.67, 4.36, 2.39], [7.75, 3.18, 4.58], [6.91, 0.67, 8.05], [10.68, 11.55, 2.56], [9.63, 0.02, 8.95], [4.01, 8.18, 7.53], [6.75, 9.99, 10.84], [0.72, 9.2, 1.09], [6.78, 10.4, 2.04], [4.85, 5.24, 3.17], [1.61, 8.0, 4.82], [2.49, 10.37, 2.21], [3.91, 11.87, 6.35], [8.91, 9.85, 4.98], [8.4, 11.59, 3.36], [4.35, 0.89, 1.41], [4.85, 0.82, 4.84], [1.33, 12.18, 3.07], [9.7, 8.47, 0.16], [0.37, 0.67, 11.95], [5.38, 2.92, 9.41], [6.24, 5.8, 9.93], [2.62, 6.22, 5.85], [4.58, 6.42, 11.41], [6.08, 1.28, 11.72], [6.3, 4.07, 1.69], [11.14, 1.46, 4.95], [7.44, 6.61, 5.77], [9.08, 3.44, 6.41], [1.45, 3.39, 12.34], [6.03, 4.72, 5.19], [2.67, 4.86, 3.95], [7.41, 9.03, 0.24], [1.53, 2.86, 4.04], [12.29, 3.73, 7.44], [12.02, 11.95, 4.45], [5.23, 8.0, 0.35], [10.16, 8.05, 3.74], [6.59, 8.43, 3.28], [4.63, 10.04, 11.85], [12.54, 11.11, 6.54], [6.81, 8.9, 5.53], [12.0, 2.45, 2.97], [1.68, 0.03, 6.94], [4.75, 2.34, 6.61], [0.6, 2.03, 6.04], [3.38, 9.03, 3.86], [7.11, 0.97, 3.97], [2.37, 3.45, 9.54], [8.9, 1.2, 0.23], [11.33, 5.94, 4.04], [10.79, 5.03, 6.18], [6.4, 1.73, 1.91], [4.63, 7.5, 2.58], [11.05, 9.32, 1.9], [0.19, 8.83, 6.44], [9.3, 6.51, 7.25], [1.06, 6.91, 1.08], [4.37, 5.0, 7.68], [3.28, 1.35, 11.15], [12.27, 0.51, 1.61]]}}, "density": {"method": "It's an input.", "g_per_cm3": 1.81}, "pressure": {"method": "The static pressure at that density, in r²SCAN+rVV10 by our DFT code.", "known_error": "It was within 1.5 GPa of VASP's in 19 films. It depends on the quench, and isn't a prediction of a deposited film's stress.", "gpa": 0.6}, "thermal_conductivity": {"method": "Calculated by the harmonic theory of Allen and Feldman, in r²SCAN+rVV10 without spin, by our plane-wave PAW DFT code. That relaxed the cell's atoms again at its volume, to 0.003 eV/Å, and found its force constants by perturbation theory, at 500 eV and the k-point (¼, ¼, ¼). They were interpolated to 4×4×4 wavevectors. The long-ranged forces of the Born charges are left out in this cell, and the levels there are smeared by 0.05 eV. A mode's diffusivity sums its couplings to the others by the heat flux, and we gave that sum's delta function a Gaussian's standard deviation of 1.2 meV, which is four spacings of the lower half of the modes. The modes have Bose–Einstein statistics, and the structure is frozen at every temperature. Anharmonicity, the long free paths of sound waves, any electrons' heat and a film's interfaces are left out.", "known_error": "It failed its check, and can read far too low. For 17 films of silicon nitride, silicon and carbon at room temperature, it gave a median 0.7 of the measured value, and 0.4 to 1.0 for eight in ten. It told them apart no better than one constant does. Hydrogenated silicon came out at a third of the measured value, and a bulk diamond-like carbon at under a tenth. Three carbon films read 0.8 to 1.5 at room temperature, and 0.4 to 0.9 at 100 K.", "cautions": ["Some of these results are doubtful; see the notes after them."], "at_300_k_w_per_m_k": 0.409, "along_x_y_and_z_at_300_k_w_per_m_k": [0.464, 0.439, 0.323], "by_temperature_w_per_m_k": {"100 K": 0.251, "150 K": 0.32, "200 K": 0.363, "250 K": 0.39, "300 K": 0.409, "400 K": 0.431, "500 K": 0.443, "600 K": 0.45}, "notes_on_the_results": {"cautions": ["In this cell, some interpolated modes away from Γ are imaginary, and are left out.", "Its response to a field was very uneven, or off by over 10% by the program's estimate, so it was run again without the field."]}}, "notes_on_the_results": {"remarks": ["The cells together hold free molecules, which a real film might lose: 1 H3N, 1 H4N."]}, "run_times": ["r²SCAN+rVV10 relaxation, perturbation theory with a field and Allen–Feldman sums in our DFT code (138 atoms): 1,973 s on 16 vCPUs (AMD EPYC).", "r²SCAN+rVV10 relaxation, perturbation theory and Allen–Feldman sums in our DFT code (138 atoms): 1,818 s on 16 vCPUs (AMD EPYC)."]}